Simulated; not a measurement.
{"formula": "Ba2TiSi2O8", "space_group": "P4bm", "property": "surface energy and band edges", "of": {"face": "(1 0 1)", "terminations": ["O, with half a plane of O at 0.96 Å, SiO at 1.34 Å, half a plane of O at 1.65 Å and Ti at 1.78 Å beneath it as cut", "half a plane of O, with Ba at 0.39 Å, half a plane of O at 0.59 Å, BaO2 at 1.14 Å, Si at 1.35 Å and Ti at 2.03 Å beneath it as cut"]}, "method": {"name": "r²SCAN on a slab", "program": "dft"}, "notes": ["Those differ slightly, which adds to the error of any difference between the runs, and can by itself fail a check.", "The cut isn't flat, but goes round some atoms.", "The cut breaks 23.3 Ba–O (2.66 to 3.36 Å) and 2.3 Ti–O (1.97 Å) bonds per nm², for the two new faces together.", "The slab's two sides differ, so its energy and stress are their means, and any pair of numbers is in the order of the terminations.", "The slab is bare and stoichiometric. A learned potential (PET-OMat) chose its cut.", "The remaining notes are on the crystal's structure and ground state.", "In a wide-gap oxide of Ti, V, Nb, Ta, Mo or W, the gap in r²SCAN is typically 0 to 15% below the measured edge of absorption, by our tests."], "caution": "Some of these results are doubtful; see the notes after them.", "values": {"mean_surface_energy_J_per_m2": null, "ionisation_energy_eV": null, "electron_affinity_eV": null}, "structure": {"cell": {"a": 8.552, "c": 5.214}, "sites": [["Ba", "4c", 0.1731, 0.6731, 0], ["Ti", "2a", 0, 0, 0.4596], ["Si", "4c", 0.3719, 0.8719, 0.4831], ["O", "2a", 0, 0, 0.7833], ["O", "2b", 0.5, 0, 0.3673], ["O", "4c", 0.3736, 0.8736, 0.7884], ["O", "8d", 0.0772, 0.2073, 0.3518]], "relaxed_in": "r²SCAN", "starting_structure": "a measured one from the Crystallography Open Database", "slab": {"atoms": 130, "thickness_A": 22.3, "surface_cell": {"a": 8.55, "b": 10.02, "gamma": 90.0}}}, "ground_state": {"method": "r²SCAN", "program": "dft", "energy_above_hull_meV_per_atom": 0, "magnetic_order": "none"}, "notes_on_the_results": {"notes": ["As cut, the slab has an electric field inside, from a polar cut or from charge that passes between its sides, and it wasn't relaxed. Another termination of this face needn't have one. Such a field tilts a slab's levels, and makes its energy depend on its thickness. So its figures are unreliable, and none is given as a value."], "on_the_method": {"known_error": "None applies, since it gives no value."}}, "run_times": {"this_property": ["The learned potential PET-OMat, first guess at the structure, which DFT may not use (26 atoms): 9 s on 4 vCPUs (AMD EPYC).", "The learned potential PET-OMat, screening and relaxations of candidate slabs, 6 runs: from 2.6 min (at most 128 atoms, 1 face) to 16 min (at most 128 atoms, 10 faces) on 16 vCPUs (AMD EPYC), summing to 40 min.", "r²SCAN single point, 12 runs: from 15 s (52 atoms, 6 k-points, cell with vacuum) to 16 min (130 atoms, 42 k-points, cell with vacuum) on 16 vCPUs (AMD EPYC), summing to 40 min.", "r²SCAN single point, 5 runs: from 21 s to 36 s (both of those: 26 atoms, 36 k-points) on 4 vCPUs (AMD EPYC), summing to 2.4 min.", "r²SCAN relaxation in a fixed cell, 3 runs (cell with vacuum): from 60 s (52 atoms, 8 k-points, 7 steps) to 3.4 min (104 atoms, 4 k-points, 12 steps) on 16 vCPUs (AMD EPYC), summing to 5.5 min.", "r²SCAN single point with band energies (78 atoms, 12 k-points, bands at 29 k-points, cell with vacuum): 2.5 min on 16 vCPUs (AMD EPYC).", "r²SCAN single point with band energies (26 atoms, 16 k-points, bands at 1 k-point): 16 s on 4 vCPUs (AMD EPYC).", "HSE06 single point with band energies (26 atoms, 16 k-points, bands at 5 k-points): 54 s on 16 vCPUs (AMD EPYC).", "HSE06 single point (52 atoms, 6 k-points, cell with vacuum): 11 min on 16 vCPUs (AMD EPYC).", "r²SCAN single point, 2 runs (78 atoms, cell with vacuum): 2.0 min (9 k-points) and 8.7 min (49 k-points) on 16 vCPUs (AMD EPYC).", "Together these used 29 vCPU-hours.", "These runs were for 5 cuts of its faces together."]}}